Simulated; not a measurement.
{"material": "amorphous B₄₀Mo₃₄W₁₆Ti₁₀", "nominal_atomic_percent": {"B": 40.0, "Mo": 34.0, "Ti": 10.0, "W": 16.0}, "how_its_cells_were_made": "The learned potential PET-MAD-S 1.6 cooled 6 melts of about 100 atoms (starting temperature 4200 to 4500 K) at 120 K/ps, with its pressure corrected to DFT's, to 45% of their starting temperature, and then to 300 K in a few ps. VASP, in r²SCAN at one k-point, without spin, then relaxed each glass's atoms and volume at 0 K. So fast a quench leaves more disorder than a real glass has, and the composition may really crystallise or unmix.", "cells": 6, "density": {"method": "The volume that VASP's r²SCAN gave after the learned potential's quench.", "known_error": "Against 31 measured amorphous metals it was 3% high on average, and its root-mean-square error in a change was 9%.", "g_per_cm3": 9.77}, "resistivity": {"method": "Calculated by the Kubo–Greenwood formula, in r²SCAN without spin, by our plane-wave PAW DFT code, at 500 eV on a shifted 3×3×3 mesh. The formula's delta function is broadened to a half-width of 0.1 eV at 1/e of its height. The cells' conductivities are averaged over the axes and then over the cells. The structure is VASP's relaxed one, with no thermal motion, so the temperature enters only by the Fermi function. Spin–orbit coupling, localisation beyond the cell, and a real sample's impurities, voids and surfaces are left out.", "known_error": "It narrowly missed our bar on 93 measured amorphous metals with under 40% of Mn, Fe and Co. It was about 10% low on average, and the root-mean-square error of the logarithm was 26% (32% among films), against 53% for one constant. By a split made afterwards, the 71 that are based on transition metals give 21% against 28%, with 83% of clearly different pairs in the right order, where our bar is 85%. All ten that measure over 300 µΩ cm came out at 0.4 to 0.7 of that. Only one of the 93 held nitrogen, and none was a boride or phosphide of an early transition metal.", "numerical_tests": "In tests on other cells, a 4×4×4 mesh moved seven resistivities by −2 to +7%. In PBEsol, 200 atoms moved three glasses' by about 1%, and raised a better conductor's by 19%. Our own sum on VASP's matrix elements agreed within 3% in three cells, in r²SCAN and PBEsol.", "cautions": ["Some of these results are doubtful; see the notes after them."], "at_300_k_microohm_cm": 179.0, "its_standard_error_over_the_cells": 6.0, "by_cell_microohm_cm": {"1": 182.0, "2": 169.0, "3": 204.0, "4": 186.0, "5": 174.0, "6": 164.0}, "at_other_broadenings_microohm_cm": {"0.05 eV": 195.0, "0.2 eV": 167.0, "0.4 eV": 158.0}, "notes_on_the_results": {"cautions": ["In cells 1, 3, 4 and 5, the program found no broadening at which the conductivity is level at 300 K.", "Among the checked alloys that were calculated at 100 to 200 µΩ cm, one constant did as well as this method (22%), so a small difference from another such alloy may not be real."]}}, "thermal_conductivity": {"method": "The electrons' part is from the same Kubo–Greenwood sums, in r²SCAN without spin, by our plane-wave PAW DFT code. The vibrations' part is by the harmonic theory of Allen and Feldman, in r²SCAN without spin, by our plane-wave PAW DFT code. That relaxed the atoms of cells 1 and 2 again, and found the force constants by perturbation theory, at 500 eV and Γ with the levels smeared by 0.2 eV. They were interpolated to 4×4×4 wavevectors, and the theory's delta function was given a standard deviation of 0.79 to 0.8 meV. The structure is frozen at every temperature. Anharmonicity and the long free paths of sound waves are left out.", "known_error": "It failed our check on 17 totals from laboratories, with a root-mean-square error of the logarithm of 44%, against 42% for a guess from one resistivity for all. Without one paper's three Fe–Sn films, whose values are indirect, those are 27 and 39%. By a split made afterwards, the seven non-magnetic ones, all bulk glasses of Zr or Pd, give 9 and 15%, but are too few to judge by. The electrons' part has the resistivity's error. In five non-magnetic glasses the vibrations' part was 0.4 to 0.8 of what the measured total leaves after the Wiedemann–Franz law. Only room temperature was compared.", "total_at_300_k_w_per_m_k": 4.78, "electrons_part_at_300_k_w_per_m_k": 4.23, "their_lorenz_number_v2_per_k2": 2.52e-08, "vibrations_part_at_300_k_w_per_m_k": 0.56, "total_by_temperature_w_per_m_k": {"100 K": 1.76, "150 K": 2.53, "200 K": 3.28, "250 K": 4.03, "300 K": 4.78, "400 K": 6.3, "500 K": 7.84, "600 K": 9.39}}, "thermopower": {"method": "The same Kubo–Greenwood sums, in r²SCAN without spin, by our plane-wave PAW DFT code.", "known_error": "It isn't converged in the mesh or the broadening, and halving or doubling that flipped its sign in about a third of 270 alloys. In three papers' nine glasses, eight of them based on Ca or Ga, its sign was right, and its root-mean-square error was 4 µV/K, against 6 for guessing zero. It didn't follow their changes with composition.", "at_300_k_microvolt_per_k": -0.9, "its_standard_error_over_the_cells": 2.0, "at_other_broadenings_microvolt_per_k": {"0.05 eV": -2.6, "0.2 eV": -1.7}}, "density_of_states": {"method": "Our sums over the same levels, in r²SCAN without spin, by our plane-wave PAW DFT code, each broadened by exp(−x²/s²) with s = 0.15 eV, and counting both spins.", "known_error": "It wasn't checked against measurements. A measured Sommerfeld coefficient is larger than the bare one, by the electrons' coupling to vibrations and spins.", "at_the_fermi_level_per_ev_and_atom": 0.45, "bare_sommerfeld_coefficient_mj_per_k2_and_mole_of_atoms": 1.1, "by_depth_below_the_fermi_level_per_ev_and_atom": {"0.5 eV": 0.51, "1 eV": 0.59, "1.5 eV": 0.67, "2 eV": 0.7, "2.5 eV": 0.73, "3 eV": 0.77, "3.5 eV": 0.77, "4 eV": 0.71, "4.5 eV": 0.6, "5 eV": 0.47, "5.5 eV": 0.4, "6 eV": 0.31, "6.5 eV": 0.21, "7 eV": 0.17, "7.5 eV": 0.17, "8 eV": 0.18}}, "thermodynamics": {"method": "Our harmonic sums over the modes of cells 1 and 2, in r²SCAN without spin, by our plane-wave PAW DFT code, at constant volume and with no part for electrons or spins.", "known_error": "They weren't checked against measurements. They leave out anharmonicity, expansion, the glass transition and the configurational entropy.", "heat_capacity_j_per_g_k": {"100 K": 0.134, "150 K": 0.19, "200 K": 0.229, "250 K": 0.257, "300 K": 0.278, "400 K": 0.304, "500 K": 0.318, "600 K": 0.327}, "vibrational_entropy_at_300_k_j_per_k_and_mole_of_atoms": 22.3, "zero_point_energy_mev_per_atom": 61.1}, "run_times": ["r²SCAN ground state and Kubo–Greenwood sums in our DFT code, 6 runs (100 atoms): 115 to 140 s each on 16 vCPUs (AMD EPYC).", "r²SCAN relaxation, perturbation theory and Allen–Feldman sums in our DFT code, 2 runs (100 atoms): 405 to 450 s each on 16 vCPUs (AMD EPYC)."]}